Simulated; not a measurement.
{"formula": "ZnGaON", "space_group": "Pmc2_1", "property": "electric field gradients and quadrupole couplings", "method": {"name": "r²SCAN", "program": "dft", "known_error": "In our tests on 74 crystals, 83 quadrupole couplings of various elements lay typically 10% from the measured ones, and within 25% four times in five, though small ones can be far off."}, "notes": ["The gradients are for atoms at rest. Vzz is the tensor's principal value of largest size. A coupling is the size of eQVzz/h, for the isotope's tabulated quadrupole moment Q (Stone, IAEA, INDC(NDS)-0833, 2021).", "The remaining notes are on the crystal's structure and ground state.", "The gap of an oxide of Zn, Cd, In or tetravalent Sn in r²SCAN is often half the real one."], "caution": "Some of these results are doubtful; see the notes after them.", "values": {"sites": {"Zn": {"Vzz_1e21_V_per_m2": -7.72, "asymmetry": 0.94, "isotope": "67Zn", "quadrupole_coupling_size_MHz": 22.8, "highest_NQR_line_MHz": 6.08}, "Ga": {"Vzz_1e21_V_per_m2": -11.1, "asymmetry": 0.28, "Vzz_axis": "at 32° to its shortest bond (to N)", "isotope": "69Ga", "quadrupole_coupling_size_MHz": 45.7, "highest_NQR_line_MHz": 23.1}, "O": {"Vzz_1e21_V_per_m2": 3.66, "asymmetry": 0.65, "isotope": "17O", "quadrupole_coupling_size_MHz": 2.26, "highest_NQR_line_MHz": 0.634}, "N": {"Vzz_1e21_V_per_m2": -2.33, "asymmetry": 0.44, "isotope": "14N", "quadrupole_coupling_size_MHz": 1.15, "highest_NQR_line_MHz": 0.989}}}, "structure": {"cell": {"a": 3.227, "b": 5.541, "c": 5.229}, "sites": [["Zn", "2a", 0, 0.175, 0], ["Ga", "2b", 0.5, 0.3482, 0.4839], ["O", "2a", 0, 0.1805, 0.6009], ["N", "2b", 0.5, 0.3368, 0.1234]], "relaxed_in": "r²SCAN", "starting_structure": "a calculated one from the Materials Project"}, "ground_state": {"method": "r²SCAN", "program": "dft", "energy_above_hull_meV_per_atom": 76, "magnetic_order": "none"}, "notes_on_the_results": {"notes": ["By Löwdin's projections, Ga's p orbital along the axis of Vzz holds 0.53 electrons, and the two across it 0.45 each on average. These counts move charge from anions to cations, so they compare only between sites with like neighbours, and to about 0.03 electron. In our tests an imbalance of under 0.2 electron followed the gradient poorly.", "Where the asymmetry is near 1, Vzz's sign and axis say little.", "The remaining notes are on the crystal's structure and ground state.", "The crystal lies 76 meV per atom above another structure of this formula, one from our own calculations in space group P3m1."]}, "run_times": {"this_property": ["r²SCAN single point with electric field gradients (8 atoms, 400 k-points): 13 s on 4 vCPUs (AMD EPYC).", "r²SCAN single point (8 atoms, 400 k-points): 17 s on 4 vCPUs (AMD EPYC).", "Together these used 2.0 vCPU-minutes."]}}